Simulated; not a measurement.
{"formula": "Re2Al", "space_group": "I4/mmm", "property": "relaxed structure and ground state", "method": {"name": "PBE", "program": "dft", "in_general": "The crystal is relaxed with density functional theory in a plane-wave PAW code, using PBE, a GGA functional, with spin. DFT starts from a learned potential's guess (PET-MAD or PET-OMat) where that lies near the starting structure, and from the starting structure too where the guess goes far. A few collinear magnetic orders are tried wherever a moment survives, and the relaxation keeps the starting symmetry unless such an order lowers it. All this is at 0 K, for perfectly ordered crystals, without zero-point energy, spin–orbit coupling, a Hubbard U or long-range dispersion forces."}, "structure": {"cell": {"a": 2.998, "c": 9.654}, "sites": [["Re", "4e", 0, 0, 0.3309], ["Al", "2a", 0, 0, 0]], "relaxed_in": "PBE", "starting_structure": "a calculated one from the Materials Project", "before_relaxation": {"space_group": "I4/mmm", "cell": {"a": 2.994, "c": 9.54}, "sites": [["Re", "4e", 0, 0, 0.331], ["Al", "2a", 0, 0, 0]]}}, "values": {"volume_Å3_per_atom": 14.46, "density_g_per_cm3": 15.29, "formation_energy_eV_per_atom": -0.246, "band_gap_eV": 0.0, "magnetic_order": "none"}, "notes_on_the_results": {"notes": ["Relaxed Re₂Al: space group I4/mmm, 3 atoms in the primitive cell, 14.46 Å³ per atom, 15.29 g/cm³", "Neighbours: Re has 9 Re (4 at 2.63, 4 at 3.00 and 1 at 3.26 Å) and 4 Al at 2.68 Å [1 more Al at 3.19 Å]. Al has 8 Re at 2.68 Å and 4 Al at 3.00 Å.", "Formation energy: −0.246 eV per atom, from hcp Re (space group P6_3/mmc) and fcc Al (space group Fm-3m).", "Magnetism: no moments. No lower state came from starting with parallel spins.", "Band gap (PBE): none, so it is a metal. The density of states at the Fermi level, averaged over about 0.1 eV, is 0.48 per eV per atom."]}, "run_times": {"this_calculation": ["PBE single point, 4 runs (3 atoms): from 4 s (243 k-points, spin-polarised) to 7 s (800 k-points, light settings) on 4 vCPUs (Intel Xeon), summing to 22 s.", "PBE relaxation, 2 runs (3 atoms): 7 s (972 k-points, 6 steps) and 31 s (6,561 k-points, 5 steps) on 4 vCPUs (Intel Xeon).", "PBE single point with band energies (3 atoms, 972 k-points, bands at 544 k-points): 8 s on 4 vCPUs (Intel Xeon).", "Together these used 4.5 vCPU-minutes."]}}